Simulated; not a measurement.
{"material": "amorphous Fe₅₆B₃₅P₉", "nominal_atomic_percent": {"B": 35.0, "Fe": 56.0, "P": 9.0}, "how_its_cells_were_made": "The learned potential PET-OMat-S 1.0 cooled 4 melts of about 100 atoms (starting temperature 2200 to 2300 K) at 61 to 63 K/ps, with its pressure corrected to DFT's, to 45% of their starting temperature, and then to 300 K in a few ps. VASP, in r²SCAN at one k-point, with collinear spin from a ferromagnetic start, then relaxed each glass's atoms and volume at 0 K. So fast a quench leaves more disorder than a real glass has, and the composition may really crystallise or unmix.", "cell": "Number 1 of 4. One cell's values scatter about the glass's.", "atoms_in_the_cell": {"B": 35, "Fe": 56, "P": 9}, "structure": {"method": "A learned potential's quench, relaxed in r²SCAN by VASP.", "cubic_cell_side_angstrom": 9.91, "positions_angstrom": {"B": [[0.25, 0.16, 8.94], [8.82, 2.71, 8.28], [4.17, 6.59, 4.1], [0.55, 1.79, 8.55], [6.4, 4.43, 5.7], [6.84, 1.28, 3.38], [8.85, 4.46, 8.28], [2.56, 7.08, 6.8], [0.6, 6.94, 8.77], [5.99, 6.95, 4.3], [5.25, 5.85, 5.72], [5.92, 9.57, 5.68], [6.21, 2.78, 6.23], [2.43, 3.79, 6.46], [5.07, 7.87, 8.06], [0.27, 2.76, 1.69], [3.98, 7.21, 5.76], [9.64, 9.3, 0.51], [5.59, 0.53, 4.21], [8.73, 5.03, 3.62], [1.05, 1.78, 3.03], [6.87, 1.5, 9.13], [0.96, 8.58, 9.27], [1.24, 4.21, 5.28], [1.1, 6.65, 6.02], [7.45, 0.11, 2.2], [1.2, 5.68, 9.73], [3.36, 2.47, 7.0], [0.83, 7.92, 3.28], [6.89, 8.38, 1.89], [9.33, 4.42, 5.29], [4.24, 9.25, 8.66], [2.05, 4.56, 3.59], [7.18, 2.0, 7.44], [3.9, 0.96, 7.86]], "Fe": [[9.09, 8.8, 2.39], [3.05, 4.87, 9.86], [1.01, 7.51, 1.04], [4.89, 2.45, 3.39], [4.49, 8.71, 4.39], [4.95, 0.8, 9.79], [6.79, 1.97, 1.38], [9.0, 5.76, 9.84], [2.4, 0.15, 9.05], [1.13, 5.01, 1.72], [7.66, 5.98, 5.17], [5.27, 2.42, 8.01], [8.82, 0.8, 7.52], [0.85, 0.02, 3.92], [0.51, 3.28, 7.0], [2.48, 6.72, 2.96], [1.73, 5.38, 7.75], [4.58, 1.28, 5.84], [7.23, 3.65, 9.41], [7.31, 6.28, 2.47], [2.41, 2.54, 4.61], [9.44, 7.95, 5.02], [8.02, 3.71, 6.61], [5.58, 4.99, 3.92], [8.85, 8.14, 8.74], [7.05, 8.73, 4.03], [8.92, 1.61, 0.25], [7.37, 9.59, 0.18], [0.55, 5.9, 4.25], [5.09, 7.33, 2.46], [5.16, 8.21, 0.19], [7.18, 1.21, 5.41], [4.3, 6.09, 7.52], [0.78, 8.6, 7.12], [2.13, 8.02, 4.92], [4.64, 3.09, 0.65], [9.36, 6.01, 7.0], [6.2, 9.77, 7.77], [6.96, 5.78, 7.78], [2.9, 5.49, 5.28], [2.65, 2.55, 9.0], [3.56, 9.0, 6.8], [5.35, 0.02, 2.19], [1.16, 0.93, 1.08], [8.9, 1.43, 2.96], [8.52, 4.01, 1.69], [1.83, 1.03, 6.8], [2.4, 2.99, 1.99], [7.55, 3.37, 4.07], [4.49, 3.8, 5.94], [0.23, 3.51, 3.6], [3.86, 4.89, 2.34], [2.79, 7.57, 8.86], [5.55, 5.75, 0.56], [5.94, 7.72, 6.29], [0.46, 3.63, 9.66]], "P": [[6.23, 4.12, 2.02], [9.47, 6.5, 2.36], [2.88, 0.28, 4.72], [9.15, 0.21, 5.35], [7.25, 7.26, 0.23], [8.02, 7.88, 6.73], [5.0, 4.42, 8.68], [3.4, 6.94, 0.99], [3.44, 1.09, 1.39]]}}, "density": {"method": "The volume that VASP's r²SCAN gave after the learned potential's quench.", "known_error": "Against 31 measured amorphous metals it was 3% high on average, and its root-mean-square error in a change was 9%.", "g_per_cm3": 6.46}}